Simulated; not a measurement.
{"formula": "BaZnS2", "space_group": "Pnma", "property": "refractive index and optical absorption", "method": {"name": "r²SCAN+rVV10 by independent particles, moved to HSE06's gap, without excitons, local fields, phonons or spin–orbit coupling", "program": "dft", "known_error": "In our tests on 54 crystals with direct gaps over 1.2 eV, it missed the refractive index measured below the gap by 3% on average, while Abbe numbers were about a quarter too high, and absorption near the edge was often only half the measured."}, "notes": ["The onsets share the error of HSE06's gap. In our tests on 150 semiconductors to which it gave 1 to 4 eV, HSE06 missed the measured gap by 0.3 eV on average, and was up to about 1 eV too narrow in ionic ones.", "The remaining notes are on the crystal's structure and ground state.", "The gap in r²SCAN+rVV10 is typically 20 to 30% too narrow, by our tests."], "structure": {"cell": {"a": 7.008, "b": 4.023, "c": 13.862}, "sites": [["Ba", "4c", 0.2316, 0.25, 0.1272], ["Zn", "4c", 0.2569, 0.25, 0.8617], ["S", "4c", 0.0125, 0.25, 0.7454], ["S", "4c", 0.2553, 0.25, 0.4494]], "relaxed_in": "r²SCAN+rVV10", "starting_structure": "a calculated one from the Open Quantum Materials Database"}, "values": {"refractive_index_at_long_wavelengths": 2.28, "electronic_permittivity": 5.2, "refractive_index_at_589_nm": 2.38, "refractive_index_at_589_nm_by_polarisation": {"along a": 2.35, "along b": 2.41, "along c": 2.39}, "birefringence_at_long_wavelengths": 0.058, "birefringence_at_589_nm": 0.058, "abbe_number": 17, "onset_of_direct_absorption_at_1_per_μm_eV": 3.29, "onset_above_band_gap_eV": 0.5, "onset_of_direct_absorption_at_10_per_μm_eV": 4.01, "direct_absorption_at_589_nm_per_μm": 0, "efficiency_of_an_ideal_solar_cell_0.5_μm_thick_by_direct_absorption_percent": 2.0}, "ground_state": {"method": "r²SCAN+rVV10", "program": "dft", "energy_above_hull_meV_per_atom": 27, "magnetic_order": "none"}, "notes_on_the_results": {"notes": ["Every transition is moved up by 0.61 eV, which makes the least direct gap 2.79 eV, as in HSE06. That is also its band gap.", "The transition across r²SCAN+rVV10's least direct gap, at Γ, is forbidden or nearly so: its Kane energy 2|p|²/m is under 0.01 eV. The first transition at that point whose mean Kane energy is 1 eV or more lies 0.43 eV higher.", "Direct absorption that is under 1 per μm, but can still matter in a thick piece, begins at the least direct gap of 2.79 eV.", "Some polarisation reaches 1 per μm at 3.22 eV, and at 3.64 eV all of them do, a spread of 0.42 eV. By axis, it is first reached at 3.22 eV along a, 3.54 eV along b and 3.64 eV along c.", "Up to 10 eV, the mean ε₂, smoothed, has a peak of 10 at 6.8 eV.", "Sunlight (AM1.5G) offers 3.2 mA/cm² above the band gap of 2.79 eV, of which a film 500 nm thick on a mirror, with no reflection at its front, absorbs 0.9. With only the radiative loss of a perfect absorber with that gap, a film's efficiency would be 2.0%."]}, "run_times": {"this_property": ["HSE06 single point with band energies (16 atoms, 30 k-points, bands at 3 k-points): 49 s on 16 vCPUs (AMD EPYC).", "r²SCAN+rVV10 single point with independent-particle optics, 2 runs (16 atoms, 40 k-points): 38 s (1 k-point for the optics, 48 empty bands) and 15 min (92 empty bands) on 4 vCPUs (AMD EPYC).", "Together these used 76 vCPU-minutes."]}}